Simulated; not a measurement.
{"conductor": "Cu (fcc)", "boundary": "Σ7 (111) twist boundary", "disorientation_deg": 38.2, "series": ["The resistance of grain boundaries in Cu (fcc): twist on (111)", "The resistance of the Σ7 (111) twist boundary in cubic conductors"], "method": "Landauer transmission at zero bias between two semi-infinite perfect crystals, from plane-wave PAW DFT in our DFT code, in r²SCAN, PBEsol and LAK (the meta-GGA of Lebeda, Aschebrock and Kümmel), all on one structure. The junction's potential comes from a slab of 161 atoms, with about 15 Å or more of each crystal, k-points that span 38 Å or more, a Gaussian smearing of 0.1 eV and no search for lower electronic states. The program then solved that slab again with Fermi–Dirac occupations at 300 K, on k-points that it chose for an error of 1% in the resistance (576 inequivalent ones in r²SCAN, where the table of runs counts the first run's). Each crystal's potential comes from a bulk run of its own. The plane waves fade out smoothly around 450 eV in r²SCAN, 360 eV in PBEsol and 570 eV in LAK. The conductance per area, G, is averaged over the electrons' energies at 300 K, with the atoms at rest, and is summed over 1,216 inequivalent k-points in r²SCAN, which the program refined. With G₁ and G₂ the perfect crystals' ballistic conductances, the specific resistance is 1/G − (1/G₁ + 1/G₂)/2, a formula that takes the arriving electrons' directions to be randomised. 1 fΩ m² is 10⁻¹⁵ Ω m².", "structure_found_by": "The clean boundary is flat, ordered and at 0 K. 3,445 trials on interatomic potentials, ranked by the learned potential PET-MAD, proposed its forms. r²SCAN relaxed the best in a periodic bicrystal, whose boundaries are about 14 Å apart, and this is the lowest that ended soundly, or the simplest that ties with it. It was then set between two perfect crystals at r²SCAN's lattice, which were held at the offset of that bicrystal's grains, and r²SCAN relaxed the 19 Å between them again, in a slab with about 7 Å or more of each.", "tests": "On 15 ordered grain boundaries in 11 conductors, 25 Å of each crystal in the slab changed the resistance by at most 0.5%. Relaxing a region about 10 Å thicker around each of those boundaries changed its resistance by at most 2%. As a second code, SIESTA with TBtrans repeated 200 of our smaller ordered boundaries in PBEsol, on the same structures and by the same formula. Of those, 95 had a guest, and 183 were drawn at random. It gave no result on 2 more. Our DFT code's whole resistance differed from SIESTA's by a median 1.3%, and by at most 20%.", "lab_check": "This method missed its lab check. As a share of what measured polycrystals show for each boundary crossed, which is itself uncertain by up to twofold, the median resistance of clean coincidence boundaries was about 90% in Al, 20% in Cu and 20% in Ni. Against less certain measurements it was about 50% in Au and 80% in Mo. Aluminium's coherent twin resisted 9 times as much as in its one measurement, in each of two programs. Earlier studies by this method missed too, as real boundaries in bulk metals resisted more than the calculated ones.", "results": {"r²SCAN": {"specific_resistance_fOhm_m2": 0.103, "conductance_per_fOhm_m2": 1.001, "perfect_crystal's_ballistic_conductance_per_fOhm_m2": 1.12, "percent_of_channels_reflected": 10.3, "percent_that_must_reflect_for_want_of_a_channel_at_the_same_wavevector_of_this_cell": 4.0, "program's_estimate_of_the_k_sum's_error_in_the_conductance_percent": 0.3}, "PBEsol": {"specific_resistance_fOhm_m2": 0.105, "conductance_per_fOhm_m2": 0.9978, "perfect_crystal's_ballistic_conductance_per_fOhm_m2": 1.11, "percent_of_channels_reflected": 10.5, "percent_that_must_reflect_for_want_of_a_channel_at_the_same_wavevector_of_this_cell": 4.0, "program's_estimate_of_the_k_sum's_error_in_the_conductance_percent": 0.3}, "LAK": {"specific_resistance_fOhm_m2": 0.103, "conductance_per_fOhm_m2": 0.9996, "perfect_crystal's_ballistic_conductance_per_fOhm_m2": 1.11, "percent_of_channels_reflected": 10.3, "percent_that_must_reflect_for_want_of_a_channel_at_the_same_wavevector_of_this_cell": 3.0, "program's_estimate_of_the_k_sum's_error_in_the_conductance_percent": 0.4}}, "range_across_methods_as_percent_of_their_mean": 2.2, "resistivity_that_one_such_boundary_across_a_line_every_10_nm_would_add_uOhm_cm": {"r²SCAN": 1.03, "PBEsol": 1.05, "LAK": 1.03}, "the_boundary": {"about": "In r²SCAN, for the clean boundary in the periodic bicrystal. A bond joins atoms within 3.05 Å. An atom is disturbed if its neighbours lie, as a root mean square, over a tenth of the shortest bond from their places in either grain.", "lattice_constants_A": [3.576, 3.576, 3.576], "energy_J_m2": 0.41, "excess_volume_A3_per_A2": 0.11, "repeat's_area_A2": 38.8, "the_boundary's_plane_is": "no mirror or glide plane", "disturbed_atoms_per_nm2": 36.1, "net_bonds_missing_per_nm2": 5.2, "shortest_distances_A": {"bicrystal": {"Cu–Cu": 2.35}, "bulk": {"Cu–Cu": 2.53}}}, "its_electrons": {"method": "r²SCAN", "percent_reflected_at_0.15_eV_below_the_Fermi_level_at_it_and_0.15_eV_above": [12, 10, 9.0], "least_and_most_Bader_charge_e": {"between_the_crystals": {"Cu": [-0.02, 0.01]}, "in_the_lower_crystal": {"Cu": 0.0}}}, "structure": {"repeat_in_the_plane_A": [[6.6894, 0.0, 0.0], [3.3447, 5.7932, 0.0]], "lower_crystal": {"fills_the_heights_below_A": 3.154, "vectors_A": [[0.4778, -2.4828, 0.0], [2.3891, -0.8276, 0.0], [0.9556, -1.1035, 2.0644]], "atoms_A": [["Cu", 5.495, 6.207, 6.25]]}, "atoms_between_A": [["Cu", 1.194, 1.517, 4.184], ["Cu", 3.583, 0.689, 4.185], ["Cu", 9.317, 5.655, 4.185], ["Cu", 5.016, 4.827, 4.184], ["Cu", 7.405, 3.999, 4.186], ["Cu", 3.105, 3.171, 4.185], ["Cu", 5.494, 2.344, 4.185], ["Cu", 2.149, 0.412, 6.247], ["Cu", 5.97, 3.724, 6.25], ["Cu", 6.449, 1.24, 6.247], ["Cu", 1.67, 2.894, 6.249], ["Cu", 3.581, 4.55, 6.248], ["Cu", 4.059, 2.067, 6.251], ["Cu", 7.884, 5.378, 6.249], ["Cu", 0.714, 0.136, 8.306], ["Cu", 6.451, 5.104, 8.312], ["Cu", 6.921, 2.622, 8.312], ["Cu", 8.837, 4.269, 8.313], ["Cu", 2.625, 1.788, 8.314], ["Cu", 4.534, 3.446, 8.316], ["Cu", 5.017, 0.965, 8.315], ["Cu", 1.178, 1.522, 10.365], ["Cu", 5.022, 4.83, 10.366], ["Cu", 9.316, 5.639, 10.369], ["Cu", 7.402, 4.001, 10.38], ["Cu", 3.596, 0.69, 10.384], ["Cu", 3.095, 3.156, 10.388], ["Cu", 5.484, 2.352, 10.391], ["Cu", 2.144, 0.476, 12.394], ["Cu", 6.396, 1.189, 12.414], ["Cu", 3.639, 4.513, 12.415], ["Cu", 5.993, 3.751, 12.46], ["Cu", 8.309, 2.898, 12.463], ["Cu", 7.898, 5.358, 12.467], ["Cu", 4.055, 2.075, 12.486], ["Cu", 7.386, 4.087, 14.575], ["Cu", 4.952, 3.266, 14.596], ["Cu", 4.537, 0.803, 14.596], ["Cu", 2.636, 2.408, 14.603], ["Cu", 3.035, 4.971, 14.645], ["Cu", 6.966, 1.651, 14.65], ["Cu", 5.468, 5.687, 14.668], ["Cu", 8.813, 3.81, 16.671], ["Cu", 6.423, 3.007, 16.674], ["Cu", 6.924, 5.472, 16.677], ["Cu", 4.043, 2.162, 16.682], ["Cu", 5.956, 0.523, 16.693], ["Cu", 1.662, 1.332, 16.697], ["Cu", 4.506, 4.641, 16.697], ["Cu", 7.862, 2.717, 18.746], ["Cu", 8.345, 5.197, 18.745], ["Cu", 5.476, 1.893, 18.749], ["Cu", 5.954, 4.375, 18.747], ["Cu", 3.091, 1.059, 18.749], ["Cu", 3.56, 3.541, 18.748], ["Cu", 0.697, 0.234, 18.755], ["Cu", 5.477, 5.751, 20.814], ["Cu", 4.522, 0.785, 20.812], ["Cu", 6.909, 1.614, 20.813], ["Cu", 2.608, 2.44, 20.812], ["Cu", 4.998, 3.269, 20.812], ["Cu", 7.388, 4.096, 20.81], ["Cu", 3.087, 4.923, 20.814]], "upper_crystal": {"fills_the_heights_above_A": 21.843, "vectors_A": [[1.9113, -1.6552, 0.0], [2.3891, 0.8276, 0.0], [1.4335, -0.2759, 2.0644]], "atoms_A": [["Cu", 4.043, 6.027, 18.747]]}}, "run_times": ["r²SCAN relaxation between two leads, in our DFT code (105 atoms): 12 s on one H200.", "r²SCAN transmission in our DFT code (161 atoms): 2,300 s on one H200.", "PBEsol transmission in our DFT code (161 atoms): 1,625 s on one H200.", "LAK transmission in our DFT code (161 atoms): 3,846 s on one H200."]}